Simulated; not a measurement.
{"series": "Permittivity and gap: rock-salt MgO with 4 Be for Mg in 16 formula units, with its cations in a quasi-random order, as a (hkl) film at −1% biaxial strain", "what_changes": "the film's plane", "about": "These values are gathered from the members' own records, and the series may have further members that aren't given here. A pair of members is compared in the methods that have both. The methods disagree on it if two put it in opposite orders, each by more than any stated margin, and it's otherwise too close to tell if one is within that margin. Signs are counted likewise. A percentage is null where the mean size is within the margin. Agreement between methods doesn't show that they're right.", "quantities": [{"quantity": "1000 over the static permittivity normal to the film", "methods_and_checks": ["DFT in VASP at 0 K, in small ordered cells, from structures that the learned potential PET-MAD proposed. Each functional has its own relaxations. Of the checks against measurements that bear on such cells, r²SCAN+rVV10 passed 2 and missed 2, as the members' records say. It missed the check of changes with doping and alloying. A doped cell is one arrangement in one shape of cell, either of which can decide the sign of a change. Measured films of about Mg₁₃Be₃O₁₆ have a permittivity of 18 (Lee and others), nearly twice MgO's, which this method misses: r²SCAN+rVV10 gives about 9.6, against MgO's 9.5."], "members": [{"member": "(001)", "note": "As the cell repeats, its added Be atoms form endless rows of sites under 4 Å apart. By formal charges, its ions' shifts give a polarisation in µC/cm² of 51.1 in r²SCAN+rVV10, 49.7 in PBEsol and 48.5 in the LDA.", "r²SCAN+rVV10": 92.9, "PBEsol": 86.9, "LDA": 92.8}, {"member": "(111)", "note": "As the cell repeats, its added Be atoms form endless rows of sites under 4 Å apart. By formal charges, its ions' shifts give a polarisation in µC/cm² of 50.4 in r²SCAN+rVV10, 48.9 in PBEsol and 47.8 in the LDA. Its own record lists a doubt.", "r²SCAN+rVV10": 112.5, "PBEsol": 106.2, "LDA": 110.4}], "agreement": {"margin": 0.8, "all methods": {"on_each_member's_sign": {"agree": 2, "disagree": 0}, "on_each_pair's_order": {"agree": 1, "disagree": 0}}, "PBEsol against r²SCAN+rVV10": {"on_each_member's_sign": {"agree": 2, "disagree": 0}, "on_each_pair's_order": {"agree": 1, "disagree": 0}, "mean_difference": -6.15, "mean_absolute_difference_as_percent_of_the_mean_size": 6.0, "mean_absolute_difference_in_changes_between_members_as_percent_of_their_mean_size": 1.5}, "LDA against r²SCAN+rVV10": {"on_each_member's_sign": {"agree": 2, "disagree": 0}, "on_each_pair's_order": {"agree": 1, "disagree": 0}, "mean_difference": -1.1, "mean_absolute_difference_as_percent_of_the_mean_size": 1.1, "mean_absolute_difference_in_changes_between_members_as_percent_of_their_mean_size": 10.2}}}, {"quantity": "1000 over the mean static permittivity", "methods_and_checks": ["DFT in VASP at 0 K, in small ordered cells, from structures that the learned potential PET-MAD proposed. Each functional has its own relaxations. Of the checks against measurements that bear on such cells, r²SCAN+rVV10 passed 2 and missed 2, as the members' records say. It missed the check of changes with doping and alloying. A doped cell is one arrangement in one shape of cell, either of which can decide the sign of a change. Measured films of about Mg₁₃Be₃O₁₆ have a permittivity of 18 (Lee and others), nearly twice MgO's, which this method misses: r²SCAN+rVV10 gives about 9.6, against MgO's 9.5."], "members": [{"member": "(001)", "note": "As the cell repeats, its added Be atoms form endless rows of sites under 4 Å apart. By formal charges, its ions' shifts give a polarisation in µC/cm² of 51.1 in r²SCAN+rVV10, 49.7 in PBEsol and 48.5 in the LDA.", "r²SCAN+rVV10": 104.0, "PBEsol": 97.3, "LDA": 101.0}, {"member": "(111)", "note": "As the cell repeats, its added Be atoms form endless rows of sites under 4 Å apart. By formal charges, its ions' shifts give a polarisation in µC/cm² of 50.4 in r²SCAN+rVV10, 48.9 in PBEsol and 47.8 in the LDA. Its own record lists a doubt.", "r²SCAN+rVV10": 105.8, "PBEsol": 99.0, "LDA": 102.5}], "agreement": {"margin": 0.8, "all methods": {"on_each_member's_sign": {"agree": 2, "disagree": 0}, "on_each_pair's_order": {"agree": 1, "disagree": 0}}, "PBEsol against r²SCAN+rVV10": {"on_each_member's_sign": {"agree": 2, "disagree": 0}, "on_each_pair's_order": {"agree": 1, "disagree": 0}, "mean_difference": -6.75, "mean_absolute_difference_as_percent_of_the_mean_size": 6.4, "mean_absolute_difference_in_changes_between_members_as_percent_of_their_mean_size": 5.6}, "LDA against r²SCAN+rVV10": {"on_each_member's_sign": {"agree": 2, "disagree": 0}, "on_each_pair's_order": {"agree": 1, "disagree": 0}, "mean_difference": -3.15, "mean_absolute_difference_as_percent_of_the_mean_size": 3.0, "mean_absolute_difference_in_changes_between_members_as_percent_of_their_mean_size": 16.7}}}, {"quantity": "the permittivity between fields of ±1 MV/cm normal to the film", "methods_and_checks": ["DFT in VASP at 0 K, in small ordered cells, from structures that the learned potential PET-MAD proposed. Each functional has its own relaxations. For such cells it has no check against measurements. A doped cell is one arrangement in one shape of cell, either of which can decide the sign of a change."], "members": [{"member": "(001)", "note": "As the cell repeats, its added Be atoms form endless rows of sites under 4 Å apart.", "r²SCAN+rVV10": 10.8, "PBEsol": 11.5, "LDA": 10.8}, {"member": "(111)", "note": "As the cell repeats, its added Be atoms form endless rows of sites under 4 Å apart. Its own record lists a doubt.", "r²SCAN+rVV10": 8.89, "PBEsol": 9.42, "LDA": 9.05}], "agreement": {"margin": 0.3, "all methods": {"on_each_member's_sign": {"agree": 2, "disagree": 0}, "on_each_pair's_order": {"agree": 1, "disagree": 0}}, "PBEsol against r²SCAN+rVV10": {"on_each_member's_sign": {"agree": 2, "disagree": 0}, "on_each_pair's_order": {"agree": 1, "disagree": 0}, "mean_difference": 0.615, "mean_absolute_difference_as_percent_of_the_mean_size": 6.2, "mean_absolute_difference_in_changes_between_members_as_percent_of_their_mean_size": 8.9}, "LDA against r²SCAN+rVV10": {"on_each_member's_sign": {"agree": 2, "disagree": 0}, "on_each_pair's_order": {"agree": 1, "disagree": 0}, "mean_difference": 0.08, "mean_absolute_difference_as_percent_of_the_mean_size": 0.8, "mean_absolute_difference_in_changes_between_members_as_percent_of_their_mean_size": 8.4}}}, {"quantity": "the gap, in eV", "methods_and_checks": ["DFT in VASP at 0 K, in small ordered cells, from structures that the learned potential PET-MAD proposed. Each functional has its own relaxations, but for the hybrids and any G₀W₀, which are on the r²SCAN+rVV10 structures. Of the checks against measurements that bear on such cells, HSE06 passed 1 and missed none, as the members' records say. A doped cell is one arrangement in one shape of cell, either of which can decide the sign of a change."], "members": [{"member": "(001)", "note": "As the cell repeats, its added Be atoms form endless rows of sites under 4 Å apart.", "r²SCAN+rVV10": 5.59, "PBEsol": 4.57, "LDA": 4.93, "HSE06": 6.57, "dielectric-dependent hybrid": 8.0}, {"member": "(111)", "note": "As the cell repeats, its added Be atoms form endless rows of sites under 4 Å apart. Its own record lists a doubt.", "r²SCAN+rVV10": 5.61, "PBEsol": 4.59, "LDA": 4.94, "HSE06": 6.58, "dielectric-dependent hybrid": 8.01}], "agreement": {"margin": 0.02, "all methods": {"on_each_member's_sign": {"agree": 2, "disagree": 0}, "on_each_pair's_order": {"agree": 0, "disagree": 0, "too_close_to_tell": 1}}, "PBEsol against r²SCAN+rVV10": {"on_each_member's_sign": {"agree": 2, "disagree": 0}, "on_each_pair's_order": {"agree": 0, "disagree": 0, "too_close_to_tell": 1}, "mean_difference": -1.02, "mean_absolute_difference_as_percent_of_the_mean_size": 18.2, "mean_absolute_difference_in_changes_between_members_as_percent_of_their_mean_size": 0.0}, "LDA against r²SCAN+rVV10": {"on_each_member's_sign": {"agree": 2, "disagree": 0}, "on_each_pair's_order": {"agree": 0, "disagree": 0, "too_close_to_tell": 1}, "mean_difference": -0.665, "mean_absolute_difference_as_percent_of_the_mean_size": 11.9, "mean_absolute_difference_in_changes_between_members_as_percent_of_their_mean_size": 50.0}, "HSE06 against r²SCAN+rVV10": {"on_each_member's_sign": {"agree": 2, "disagree": 0}, "on_each_pair's_order": {"agree": 0, "disagree": 0, "too_close_to_tell": 1}, "mean_difference": 0.975, "mean_absolute_difference_as_percent_of_the_mean_size": 17.4, "mean_absolute_difference_in_changes_between_members_as_percent_of_their_mean_size": 50.0}, "dielectric-dependent hybrid against r²SCAN+rVV10": {"on_each_member's_sign": {"agree": 2, "disagree": 0}, "on_each_pair's_order": {"agree": 0, "disagree": 0, "too_close_to_tell": 1}, "mean_difference": 2.4, "mean_absolute_difference_as_percent_of_the_mean_size": 42.9, "mean_absolute_difference_in_changes_between_members_as_percent_of_their_mean_size": 50.0}}}]}